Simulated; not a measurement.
{"formula": "Cu2ZnSiS4", "space_group": "Pc", "property": "point defect", "of": {"defect": "Cu vacancy", "site": ["Cu", "2a", 0, 0.1542, 0]}, "method": {"name": "DD-RSH-CAM supercell at one k-point, with the atoms held where r²SCAN left them after a search in PBEsol, and corrected for its size", "program": "VASP 6.6.1, with our DFT code for the band gap and the permittivities, and pydefect 0.10.1 for the correction", "known_error": "This sort of defect wasn't checked systematically, but donors' levels deeper than 0.1 eV were 0.4 eV from measured ones on average, and anion vacancies' 0.2 eV."}, "notes": ["A shallow level's depth isn't the hybrid's own, since the model takes its mass and permittivity from the study in r²SCAN.", "The remaining notes are on the crystal's structure and ground state.", "r²SCAN puts Cu's and Ag's filled d levels too high, so such a compound's gap is typically 0.6 to 1.1 eV too narrow, and can close."], "caution": "Some of these results are doubtful; see the notes after them.", "values": {"host_band_gap_eV": 3.73, "stable_charges": [0, -1], "transition_levels": [{"charges": "0/-1", "above_valence_band_eV": 0.17, "below_conduction_band_eV": 3.56, "kind": "shallow acceptor"}]}, "structure": {"cell": {"a": 6.112, "b": 6.368, "c": 9.575, "beta": 129.64}, "sites": [["Cu", "2a", 0, 0.1542, 0], ["Cu", "2a", 0.2458, 0.329, 0.7508], ["Zn", "2a", 0.747, 0.3254, 0.2467], ["Si", "2a", 0.5033, 0.1732, 0.499], ["S", "2a", 0.1566, 0.175, 0.5034], ["S", "2a", 0.3762, 0.3297, 0.2586], ["S", "2a", 0.6209, 0.1424, 0.9947], ["S", "2a", 0.8625, 0.3263, 0.7397]], "relaxed_in": "r²SCAN", "starting_structure": "a calculated one from the Materials Project"}, "ground_state": {"method": "r²SCAN", "program": "our DFT code", "energy_above_hull_meV_per_atom": 0, "magnetic_order": "none"}, "notes_on_the_results": {"notes": ["Charges from +1 to −1 were calculated, in a supercell of 64 atoms whose images lie 11.5 Å apart. There, at one mean-value k-point, away from Γ, VASP relaxed seven defect structures with PBEsol, and then, with r²SCAN, the best at each charge that the defect held. A relaxation stops, often at its first step in the second functional, once it is predicted to gain under 4 meV more in the first or 8 meV in the second, and that gain is counted. One that runs out of steps may have up to 50 meV left. The size correction (after Kumagai and Oba) uses a static permittivity of 8.5 to 9.0 by axis. Of two sites it is on the one that is lowest at a charge of −1, by 0.05 eV in PBEsol. Its other charges were started only there, and on another site its levels may differ.", "VASP then ran DD-RSH-CAM on two of the defect's structures and on the perfect cell, with the atoms held. Those are the states that were stable in r²SCAN or might become so, and the hybrid hasn't tested any other charge. The valence-band top is the perfect cell's highest level, moved by r²SCAN's step from its k-point to the true top, and the gap of 3.7 eV is DD-RSH-CAM's by our DFT code. DD-RSH-CAM's share of exact exchange falls from 100% at short range to 15% at long range, which is the inverse of the crystal's electronic permittivity, and is half way between at 0.4 Å. In our tests DD-RSH-CAM gives Cu₂O its measured gap, but makes those of CuCl, CuBr and CuI 0.5 to 0.8 eV too wide.", "As the Fermi level rises through the gap, the defect's charge goes from 0 to −1. (0/−1) is shallow: no deeper state of its hole was found, and a hydrogen-like model with a calculated band mass of 0.95 free-electron masses binds it by roughly 0.17 eV. No positive state was found to be stable in the gap.", "Counting from the valence-band top, the study from r²SCAN's energies, in HSE06's gap of 3.1 eV, has (0/−1) shallow, about 0.17 eV from the valence-band top by a hydrogen-like model.", "At a charge of −1, its 4 nearest S (at first 2.29 to 2.33 Å away) move by under 0.05 Å on average.", "In DD-RSH-CAM some of the charge is in a band at a charge of 0, so that state is left out.", "These further numbers aren't settled. A state at a charge of 0 isn't counted, since some of the charge is in a band. If it is counted, then by DD-RSH-CAM's own states, at 0 and −1, (0/−1) lies 0.33 eV above the valence-band top. The energy of so spread a hole depends on the cell. At its one k-point, the perfect crystal's highest filled level lies 0.12 eV below the valence-band top, and the hole gains up to 0.26 eV by exchange with itself."]}, "run_times": {"this_property": ["Our DFT code, r²SCAN DFPT permittivity and Born charges with their ground state (16 atoms, 54 k-points, further k-points of its own for the field's response): 32 s on 16 vCPUs (AMD EPYC).", "Our DFT code, RPA@r²SCAN dielectric matrix at one q-point with its ground state (16 atoms, 2 k-points, 1,197 empty bands, 150 eV screening cutoff): 21 s on 16 vCPUs (AMD EPYC).", "Our DFT code, DD-RSH-CAM single point (16 atoms, 36 k-points): 90 s on 16 vCPUs (AMD EPYC).", "Our DFT code, DD-RSH-CAM's screened stand-in single point with band energies (16 atoms, 36 k-points, bands at 3 k-points): 3.1 min on 16 vCPUs (Intel Xeon).", "Our DFT code, r²SCAN single point (16 atoms, 36 k-points): 18 s on 4 vCPUs (Intel Xeon Platinum 8488C).", "Our DFT code, HSE06 single point with band energies (16 atoms, 36 k-points, bands at 3 k-points): 1.7 min on 16 vCPUs (AMD EPYC).", "Our DFT code, r²SCAN single point with band energies (16 atoms, 64 k-points, bands at 4 k-points): 24 s on 4 vCPUs (AMD EPYC).", "Our DFT code, r²SCAN DFPT Γ-point phonons, permittivity and Born charges with their ground state (16 atoms, 54 k-points, further k-points of its own for the field's response): 7.7 min on 4 vCPUs (Intel Xeon Platinum 8259CL).", "pydefect, finite-size charge corrections, 7 runs: 2 to 3 s each on 4 vCPUs, summing to 15 s.", "Its runs, timed or not, include those on the perfect crystal, and the semilocal search for the defect's structures."]}}